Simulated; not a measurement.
{"formula": "LaOs4Sb12", "space_group": "Im-3", "property": "formation and cohesive energy", "units": {"formation energy": "eV per atom", "cohesive energy": "eV per atom"}, "notes": ["These energies are for 0 K, without zero-point motion, and without spin–orbit coupling unless their method names it.", "The starting structure is a calculated one from the Materials Project, with 17 atoms in the primitive cell.", "Each ground state has the lowest of a few collinear magnetic orders, which needn't be the real crystal's.", "A method without structure_from relaxed the crystal itself. Its time sums all of its runs on this crystal, with any search of magnetic orders. A method with structure_from starts from that ground state, whose runs its time leaves out, and so does one with relaxed_again_from, which then relaxes the crystal by its own method. Runs on elements and free atoms, which many crystals share, are mostly left out too. Machines differ, so like runs' times can differ severalfold. K-points are counted before symmetry."], "calculated": {"the local density approximation": [{"method": "LDA", "program": "our DFT code", "notes": ["Its PAW files were made for PBE, and in tests two programs' LDA formation energies typically differed by 0.01 eV per atom, and by 0.02 in oxides."], "values": {"formation energy": -0.214}, "magnetic_order": "none", "vCPU_hours": 0.1, "longest_run": "Our DFT code, LDA single point with band energies (17 atoms, 5×5×5 k-mesh, bands at 35 k-points): 15 s on 4 vCPUs (AMD EPYC)"}], "GGAs": [{"method": "AM05", "program": "VASP 6.6.1", "values": {"formation energy": -0.195}, "magnetic_order": "none"}, {"method": "BLYP", "program": "our DFT code", "values": {"formation energy": -0.089}, "magnetic_order": "none", "vCPU_hours": 0.13, "longest_run": "Our DFT code, BLYP single point (17 atoms, 5×5×5 k-mesh, spin-polarised, light settings): 20 s on 4 vCPUs (AMD EPYC)"}, {"method": "PBE", "program": "our DFT code", "values": {"formation energy": -0.177}, "magnetic_order": "none", "vCPU_hours": 0.1, "longest_run": "Our DFT code, PBE single point (17 atoms, 6×6×6 k-mesh): 15 s on 4 vCPUs (AMD EPYC)"}, {"method": "PBEsol", "program": "our DFT code", "values": {"formation energy": -0.205}, "magnetic_order": "none", "vCPU_hours": 0.11, "longest_run": "Our DFT code, PBEsol single point (17 atoms, 6×6×6 k-mesh): 15 s on 4 vCPUs (AMD EPYC)"}, {"method": "revPBE", "program": "our DFT code", "values": {"formation energy": -0.166}, "magnetic_order": "none", "vCPU_hours": 0.13, "longest_run": "Our DFT code, revPBE single point (17 atoms, 5×5×5 k-mesh, spin-polarised, light settings): 20 s on 4 vCPUs (AMD EPYC)"}, {"method": "RPBE", "program": "our DFT code", "values": {"formation energy": -0.164}, "magnetic_order": "none", "vCPU_hours": 0.11, "longest_run": "Our DFT code, RPBE single point with band energies (17 atoms, 5×5×5 k-mesh, bands at 35 k-points): 15 s on 4 vCPUs (AMD EPYC)"}], "GGAs with dispersion forces": [{"method": "BEEF-vdW", "program": "VASP 6.6.1", "values": {"formation energy": -0.129}, "magnetic_order": "none"}, {"method": "optB86b-vdW", "program": "VASP 6.6.1", "values": {"formation energy": -0.173}, "magnetic_order": "none"}, {"method": "optB88-vdW", "program": "VASP 6.6.1", "values": {"formation energy": -0.164}, "magnetic_order": "none"}, {"method": "PBE+D3", "program": "our DFT code", "values": {"formation energy": -0.212}, "magnetic_order": "none", "vCPU_hours": 0.11, "longest_run": "Our DFT code, PBE+D3 single point (17 atoms, 5×5×5 k-mesh, spin-polarised, light settings): 19 s on 4 vCPUs (AMD EPYC)"}, {"method": "rev-vdW-DF2", "program": "VASP 6.6.1", "values": {"formation energy": -0.165}, "magnetic_order": "none"}, {"method": "revPBE+D3", "program": "our DFT code", "values": {"formation energy": -0.228}, "magnetic_order": "none", "vCPU_hours": 0.11, "longest_run": "Our DFT code, revPBE+D3 single point with band energies (17 atoms, 5×5×5 k-mesh, bands at 35 k-points): 15 s on 4 vCPUs (AMD EPYC)"}, {"method": "rVV10", "program": "VASP 6.6.1", "values": {"formation energy": -0.116}, "magnetic_order": "none"}, {"method": "vdW-DF-cx", "program": "VASP 6.6.1", "values": {"formation energy": -0.182}, "magnetic_order": "none"}, {"method": "vdW-DF2", "program": "VASP 6.6.1", "values": {"formation energy": -0.047}, "magnetic_order": "none"}, {"method": "vdW-DF3-opt2", "program": "VASP 6.6.1", "values": {"formation energy": -0.166}, "magnetic_order": "none"}], "meta-GGAs": [{"method": "LAK", "program": "VASP 6.6.1", "values": {"formation energy": -0.188}, "magnetic_order": "none", "notes_on_the_results": {"notes": ["Its formation energy is from double hcp La (space group P6_3/mmc, antiferromagnetic in LAK, unlike the real metal), hcp Os (space group P6_3/mmc) and rhombohedral Sb (space group R-3m)."]}}, {"method": "MS2", "program": "VASP 6.6.1", "values": {"formation energy": -0.24}, "magnetic_order": "none"}, {"method": "revTPSS", "program": "VASP 6.6.1", "notes": ["In our tests this functional took one or more elements, which it isn't run on, to energies that seem too low by over 0.1 eV per atom. A compound could do the same."], "values": {"formation energy": -0.201}, "magnetic_order": "none"}, {"method": "r²SCAN", "program": "our DFT code", "values": {"formation energy": -0.26, "cohesive energy": 4.2}, "magnetic_order": "none", "vCPU_hours": 0.47, "longest_run": "Our DFT code, r²SCAN single point with density of states (17 atoms, 4×4×4 k-mesh, 8×8×8 k-mesh for the density of states): 41 s on 16 vCPUs (Intel Xeon)"}, {"method": "r²SCAN", "program": "VASP 6.6.1", "values": {"formation energy": -0.256, "cohesive energy": 4.17}, "magnetic_order": "none"}, {"method": "r²SCAN+D3", "program": "our DFT code", "values": {"formation energy": -0.278}, "magnetic_order": "none", "vCPU_hours": 0.14, "longest_run": "Our DFT code, r²SCAN+D3 single point (17 atoms, 6×6×6 k-mesh): 18 s on 4 vCPUs (AMD EPYC)"}, {"method": "r²SCAN+D4", "program": "our DFT code", "values": {"formation energy": -0.27}, "magnetic_order": "none", "vCPU_hours": 0.18, "longest_run": "Our DFT code, r²SCAN+D4 single point (17 atoms, 5×5×5 k-mesh, spin-polarised, light settings): 23 s on 4 vCPUs (AMD EPYC)"}, {"method": "r²SCAN+rVV10", "program": "our DFT code", "values": {"formation energy": -0.261, "cohesive energy": 4.51}, "magnetic_order": "none", "vCPU_hours": 0.56, "longest_run": "Our DFT code, r²SCAN+rVV10 relaxation (17 atoms, 5×5×5 k-mesh, 5 steps): 40 s on 16 vCPUs (Intel Xeon)"}, {"method": "SCAN", "program": "VASP 6.6.1", "values": {"formation energy": -0.262}, "magnetic_order": "none"}, {"method": "r²SCAN+rVV10, corrected for spin–orbit coupling", "program": "our DFT code", "structure_from": "r²SCAN+rVV10", "spin_orbit_shift_from": {"formation energy": "r²SCAN+rVV10+SOC in our DFT code"}, "values": {"formation energy": -0.255}, "vCPU_hours": 0.28, "longest_run": "Our DFT code, r²SCAN+rVV10+SOC single point with density of states (17 atoms, 4×4×4 k-mesh, 8×8×8 k-mesh for the density of states): 63 s on 16 vCPUs (AMD EPYC)"}, {"method": "r²SCAN, corrected for spin–orbit coupling", "program": "our DFT code", "structure_from": "r²SCAN", "spin_orbit_shift_from": {"formation energy": "r²SCAN+SOC in our DFT code"}, "values": {"formation energy": -0.253}, "vCPU_hours": 0.44, "longest_run": "Our DFT code, r²SCAN+SOC single point with density of states (17 atoms, 4×4×4 k-mesh, 8×8×8 k-mesh for the density of states): 1.7 min on 16 vCPUs (Intel Xeon)"}], "hybrid functionals": [{"method": "HSE06", "program": "our DFT code", "values": {"formation energy": -0.312}, "magnetic_order": "ferromagnetic, too faint to trust", "vCPU_hours": 7.5, "longest_run": "Our DFT code, HSE06 relaxation (17 atoms, 3×3×3 k-mesh, 5 steps): 4.8 min on 16 vCPUs (Intel Xeon)"}, {"method": "HSE06+D3", "program": "our DFT code", "values": {"formation energy": -0.361}, "magnetic_order": "ferromagnetic, too faint to trust", "vCPU_hours": 6.8, "longest_run": "Our DFT code, HSE06+D3 relaxation (17 atoms, 3×3×3 k-mesh, spin-polarised, 6 steps): 7.8 min on 16 vCPUs (AMD EPYC)"}, {"method": "HSEsol", "program": "our DFT code", "values": {"formation energy": -0.329}, "magnetic_order": "ferromagnetic, too faint to trust", "vCPU_hours": 9.2, "longest_run": "Our DFT code, HSEsol relaxation (17 atoms, 3×3×3 k-mesh, spin-polarised, 6 steps): 9.3 min on 32 vCPUs (AMD EPYC)"}, {"method": "PBE0", "program": "our DFT code", "values": {"formation energy": -0.332}, "magnetic_order": "ferromagnetic, too faint to trust", "vCPU_hours": 8.8, "longest_run": "Our DFT code, PBE0 single point (17 atoms, 3×3×3 k-mesh, spin-polarised): 5.7 min on 32 vCPUs (Intel Xeon)"}, {"method": "r²SCAN0", "program": "our DFT code", "values": {"formation energy": -0.385}, "magnetic_order": "none", "vCPU_hours": 16, "longest_run": "Our DFT code, r²SCAN0 relaxation (17 atoms, 3×3×3 k-mesh, 5 steps): 13 min on 16 vCPUs (Intel Xeon)"}, {"method": "r²SCANh", "program": "our DFT code", "values": {"formation energy": -0.307}, "magnetic_order": "ferromagnetic, too faint to trust", "vCPU_hours": 5.5, "longest_run": "Our DFT code, r²SCANh relaxation (17 atoms, 3×3×3 k-mesh, 4 steps): 4.6 min on 16 vCPUs (Intel Xeon)"}, {"method": "HSE06, corrected for spin–orbit coupling", "program": "our DFT code", "structure_from": "HSE06", "spin_orbit_shift_from": {"formation energy": "r²SCAN+SOC in our DFT code"}, "values": {"formation energy": -0.305}, "vCPU_hours": 0.12, "longest_run": "Our DFT code, r²SCAN+SOC single point with density of states (17 atoms, 4×4×4 k-mesh, 8×8×8 k-mesh for the density of states): 28 s on 16 vCPUs (AMD EPYC)"}]}, "without_a_value": [{"methods": ["B3LYP in our DFT code"], "why": "It ran, and gave no value of this that we count. Its report says: Elemental Sb couldn't be calculated in B3LYP, so there is no formation energy."}, {"methods": ["OFR2 in VASP"], "why": "Our set-up doesn't run it."}]}